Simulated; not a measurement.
{"formula": "B2CS", "space_group": "I-42d", "property": "point defect", "of": {"defect": "C on S's site"}, "method": {"name": "HSE06 supercell at one k-point, with the atoms held where r²SCAN left them after a search in PBEsol, and corrected for its size", "program": "VASP 6.6.1, with our DFT code for the band gap and the permittivities, and pydefect 0.10.1 for the correction"}, "notes": ["Charges from 0 to −2 were calculated, in a supercell of 96 atoms whose images lie 9.7 Å apart. There, at one mean-value k-point, away from Γ, VASP relaxed nine defect structures with PBEsol, and then, with r²SCAN, the best at each charge that the defect held. A relaxation stops, often at its first step in the second functional, once it is predicted to gain under 4 meV more in the first or 8 meV in the second, and that gain is counted. One that runs out of steps may have up to 50 meV left. The size correction (after Kumagai and Oba) uses a static permittivity of 8.2 to 9.3 by axis.", "Only the nearest neighbours are listed, so longer bonds may be left out.", "The remaining notes are on the crystal's structure and ground state.", "The gap in r²SCAN is typically 20 to 30% too narrow, by our tests."], "caution": "Some of these results are doubtful; see the notes after them.", "structure": {"cell": {"a": 4.149, "c": 8.201}, "sites": [["B", "8d", 0.1853, 0.25, 0.125], ["C", "4a", 0, 0, 0], ["S", "4b", 0, 0, 0.5]], "relaxed_in": "r²SCAN", "starting_structure": "a calculated one from the Alexandria database"}, "values": {"host_band_gap_eV": 2.22, "stable_charges": [0, -1, -2], "further_charges_may_be_stable": true, "transition_levels": [{"charges": "0/-1", "above_valence_band_eV": 0.46, "below_conduction_band_eV": 1.76}, {"charges": "-1/-2", "above_valence_band_eV": 0.59, "below_conduction_band_eV": 1.63}]}, "ground_state": {"method": "r²SCAN", "program": "our DFT code", "energy_above_hull_meV_per_atom": 75, "magnetic_order": "none"}, "notes_on_the_results": {"notes": ["VASP then ran HSE06 on three of the defect's structures and on the perfect cell, with the atoms held. Those are the states that were stable in r²SCAN or might become so, and the hybrid hasn't tested any other charge. The valence-band top is the perfect cell's highest level, moved by r²SCAN's step from its k-point to the true top, and the gap of 2.2 eV is HSE06's by our DFT code.", "As the Fermi level rises through the gap, the defect's charge goes from 0 to −1, then −2. (0/−1) lies 0.46 eV above the valence-band top and 1.76 eV below the conduction-band bottom. (−1/−2) lies 0.59 eV above the valence-band top and 1.63 eV below the conduction-band bottom. No positive state was found to be stable in the gap.", "Counting from the valence-band top, the study from r²SCAN's energies, in the same gap, has (0/−2) at 0.66 eV. Not all of that study's levels are settled.", "At a charge of −2, it has 4 B at 1.69 Å, where S had 4 B at 1.96 Å. At a charge of −1, with one unpaired electron and 32% of the atoms' spin on two C and one B, it has 4 B at 1.67 to 1.79 Å, where S had 4 B at 1.96 Å. At a charge of 0, it has 3 B at 1.62 to 1.67 Å, where S had 4 B at 1.96 Å (of which 1 B is now 2.37 Å away), and lies 0.3 Å off the site.", "No run was made at a positive charge, since the search stops where PBEsol shows no level of the defect's own for more holes, so such a state isn't ruled out.", "The charge −1 is stable by only 0.06 eV, which is within this method's error, so it may not be stable at all."], "on_the_method": {"known_error": "This sort of defect wasn't checked systematically, but donors' levels deeper than 0.1 eV were 0.3 eV from measured ones on average, and anion vacancies' 0.5 eV."}}, "run_times": {"this_property": ["Our DFT code, r²SCAN single point (8 atoms, 128 k-points): 4 s on 4 vCPUs (Intel Xeon).", "Our DFT code, HSE06 single point with band energies (8 atoms, 147 k-points, bands at 1 k-point): 2.6 min on 16 vCPUs (Intel Xeon).", "Our DFT code, r²SCAN single point with band energies (8 atoms, 245 k-points, bands at 4 k-points): 5 s on 4 vCPUs (Intel Xeon).", "Our DFT code, r²SCAN DFPT Γ-point phonons, permittivity and Born charges with their ground state (8 atoms, 200 k-points, 11×11×11 k-mesh for the density and further k-points of its own for the field's response): 18 s on 16 vCPUs (AMD EPYC).", "pydefect, finite-size charge corrections, 10 runs: 2 to 4 s each on 4 vCPUs, summing to 26 s.", "Its runs, timed or not, include those on the perfect crystal, and the semilocal search for the defect's structures."]}}